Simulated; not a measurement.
{"formula": "Sc2Ru3Ga2", "space_group": "C2/m", "property": "Bader charges", "method": {"name": "r²SCAN, with Bader's analysis of the density", "program": "our DFT code", "known_error": "In our tests on over 100 crystals, our DFT code's and VASP's mean charges of an element differed by 0.01 e in the median, and by about 0.3 e at most, in perchlorates, where our DFT code's match a calculation with all the electrons."}, "notes": ["Sites are numbered by element in the order of the structure's list, and are given only where an element's atoms differ by 0.05 e or more.", "A Bader charge is not an oxidation state: in a salt it's usually smaller, and in an alloy it also counts how the atoms share the space.", "Our own script averages the atoms' charges, and gives any maximum of the density on a bond between two like atoms of a non-metal or metalloid to those atoms.", "Electrons between the atoms, as in an electride, count as an atom's unless the density has a maximum there."], "structure": {"cell": {"a": 8.067, "b": 4.346, "c": 6.441, "beta": 104.65}, "sites": [["Sc", "4i", 0.2997, 0, 0.8435], ["Ru", "2a", 0, 0, 0], ["Ru", "4i", 0.4019, 0, 0.3152], ["Ga", "4i", 0.1101, 0, 0.398]], "relaxed_in": "r²SCAN", "starting_structure": "a calculated one from the Alexandria database"}, "values": {"mean_charges_e": {"Sc": 1.53, "Ru": -1.06, "Ga": 0.05}, "charges_of_unlike_sites_e": {"Ru1": -1.2, "Ru2": -0.99}, "mean_basin_volumes_Å3": {"Sc": 10.1, "Ru": 20.4, "Ga": 14.0}}, "ground_state": {"method": "r²SCAN", "program": "our DFT code", "energy_above_hull_meV_per_atom": 62, "magnetic_order": "none"}, "run_times": {"this_property": ["Our DFT code, r²SCAN single point with Bader charges (7 atoms, 810 k-points): 36 s on 4 vCPUs (AMD EPYC)."]}}